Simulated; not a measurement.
{"title": "The residual resistivity of Ir (fcc) with W on sites of Ir, 2.9 for each 100 of all its sites", "composition, at.%": {"Ir": 97.1, "W": 2.9}, "the perfect crystal": "Ir (fcc), Fm-3m (225)", "series": ["The residual resistivity of Ir (fcc) with W on sites of Ir", "The residual resistivity of Ir (fcc) with defects, about 3 for each 100 of all the crystal's sites", "The residual resistivity of metals with W on sites of the host, about 3 for each 100 of all the crystal's sites"], "method": "The Kubo–Greenwood formula, summed by our own script on the levels and velocities of plane-wave PAW DFT in VASP 6.6.1, in r²SCAN, PBEsol and LDA, all on structures that PBEsol relaxed at 400 eV on 2×2×2 k-points. Each method has one self-consistent run on each cell, on 8 other inequivalent k-points, at 400 eV, with a Gaussian smearing of 0.1 eV and the PBE PAW datasets W and Ir. The runs have no spin, and no moments were tried. A periodic cell conducts perfectly by itself, so each one's conductivity, as a mean over directions, was summed with an added scattering rate η of 0.1 to 0.5 eV (a Lorentzian's half width), and fitted to 1/(ρ + aη) + cη. The result is the cells' mean ρ, and the extrapolation is our own. The atoms are at rest, so it leaves out phonons, as well as grain boundaries, surfaces, spin–orbit coupling and localisation beyond the cell.", "structures found by": "Three supercells of different shapes each had 208 Ir sites. In each, 6 random Ir atoms were replaced by W. Each cell was shaken and relaxed on the learned potential PET-MAD, and PBEsol then relaxed its atoms and its cell. The disorder is frozen in, and wasn't annealed. We didn't calculate whether the crystal would hold so much, or would hold it in this form, so a real film may instead have other defects, clusters or a second phase.", "our tests": "We compared about 680 of our results with about 3 defects for each 100 sites, in PBEsol, with the dilute limit by another method and program, which they needn't match exactly. In hosts with ample carriers, about 530 defects with no spin gave a median of 0.99 times that limit, with four fifths between 0.78 and 1.22 times, and all between 0.3 and 2.5. Another 70 weak scatterers, whose limit is under 5 µΩ·cm, gave 0.8 to 2.3 times, and 34 that were run with spin 0.2 to 1.9. In semimetals and other hosts with few carriers, 46 gave 0.1 to 3.3 times. That leaves out the cases that we call unresolved and ten whose guests lay in another place, and no larger amount was compared. The functionals share these errors, so their spread is no bound on them.", "lab check": "This method narrowly passed its lab check on crystals. r²SCAN (or PBEsol, for three with moments) was off by a factor of 1.32 on average, where our limit for passing is 1.35, against the measured residual resistivities of 21 crystals with 2 to 26% of vacancies or solutes. It gave 0.6 to 1.3 times the measured value, but 3.5 times for one nitride whose perfect crystal is unstable. It put in the right order all ten pairs that differ only in amount, and whose measured values differ by over 20%. None had interstitials or exchanged atoms, and none was of NiAl, TiN, Ru, Mo, Rh or Ir.", "doubts": ["Spin–orbit coupling, which these values lack, raised the resistivity of a lone defect of their sort by 26% in our other runs."], "results": {"r²SCAN": {"the residual resistivity, in µΩ·cm": 6.3, "the same from each cell alone, µΩ·cm": [5.9, 7.1, 6.1], "the same from η of 0.2 to 0.6 eV, µΩ·cm": 6.9, "the same for the perfect crystal, which should give zero, µΩ·cm": 0.1, "states at the Fermi level, per eV and atom": 0.83, "the perfect crystal's states there": 0.81}, "PBEsol": {"the residual resistivity, in µΩ·cm": 5.9, "the same from each cell alone, µΩ·cm": [5.4, 6.5, 5.7], "the same from η of 0.2 to 0.6 eV, µΩ·cm": 6.5, "the same for the perfect crystal, which should give zero, µΩ·cm": 0.1, "states at the Fermi level, per eV and atom": 0.87, "the perfect crystal's states there": 0.84}, "LDA": {"the residual resistivity, in µΩ·cm": 5.9, "the same from each cell alone, µΩ·cm": [5.5, 6.5, 5.7], "the same from η of 0.2 to 0.6 eV, µΩ·cm": 6.4, "the same for the perfect crystal, which should give zero, µΩ·cm": 0.1, "states at the Fermi level, per eV and atom": 0.87, "the perfect crystal's states there": 0.84}}, "the methods' range, as % of their mean": 7, "the resistivity over the number of defects for each 100 of all the sites, µΩ·cm": {"r²SCAN": 2.2, "PBEsol": 2.0, "LDA": 2.0}, "each element's rough share of the states at the Fermi level within the atoms' spheres, in r²SCAN, %": {"Ir": 98, "W": 2}, "the relaxed cells, in PBEsol": {"density, g/cm³": 22.6, "the perfect crystal's density, g/cm³": 22.6, "swelling over the perfect crystal with as many sites, % by volume (unsure by 0.5 points or more)": 0.3, "the largest principal strain of any cell against the perfect crystal, at equal volumes, % (unsure by up to 2 points)": 0.1, "rms move of the atoms from their sites, Å": 0.02, "shortest and typical distance from an atom of the first element to the nearest of the second, Å": {"W–W": [2.82, 4.5], "W–Ir": [2.64, 2.67], "Ir–Ir": [2.67, 2.69]}}, "the first cell": {"vectors, Å": [[3.842, -9.595, 9.596], [3.836, -7.678, -11.515], [13.43, 5.754, 0.004]], "atoms, Å": [["W", 15.34, -0.01, -3.84], ["W", 11.52, -7.67, 7.67], ["W", 3.83, -1.97, -1.95], ["W", 11.53, 1.92, 1.94], ["W", 3.84, 0.08, 0.0], ["W", 3.83, -1.96, 1.95], ["Ir", 17.25, -3.85, -9.58], ["Ir", 17.26, -5.77, -7.69], ["Ir", 17.27, -7.68, -5.76], ["Ir", 15.35, -11.52, -3.83], ["Ir", 17.27, -9.6, -3.83], ["Ir", 19.18, -7.68, -3.83], ["Ir", 15.37, -13.43, -1.93], ["Ir", 17.28, -11.52, -1.92], ["Ir", 19.19, -9.6, -1.91], ["Ir", 11.52, -5.75, -9.59], ["Ir", 13.44, -3.85, -9.6], ["Ir", 15.35, -1.93, -9.59], ["Ir", 9.59, -9.6, -7.68], ["Ir", 11.52, -7.68, -7.67], ["Ir", 13.44, -5.76, -7.69], ["Ir", 15.35, -3.87, -7.69], ["Ir", 9.59, -11.52, -5.76], ["Ir", 11.53, -9.6, -5.74], ["Ir", 13.43, -7.68, -5.76], ["Ir", 15.35, -5.76, -5.75], ["Ir", 17.25, -3.84, -5.74], ["Ir", 9.6, -13.44, -3.84], ["Ir", 11.5, -11.5, -3.83], ["Ir", 13.43, -9.6, -3.83], ["Ir", 15.35, -7.68, -3.84], ["Ir", 17.27, -5.76, -3.84], ["Ir", 9.59, -15.36, -1.92], ["Ir", 11.52, -13.43, -1.92], ["Ir", 13.43, -11.52, -1.92], ["Ir", 15.35, -9.6, -1.92], ["Ir", 17.27, -7.68, -1.91], ["Ir", 15.34, -11.49, 0.02], ["Ir", 17.27, -9.6, 0.01], ["Ir", 19.19, -7.68, 0.02], ["Ir", 5.8, -7.68, -9.61], ["Ir", 7.67, -5.76, -9.59], ["Ir", 9.6, -3.84, -9.6], ["Ir", 5.75, -9.59, -7.68], ["Ir", 7.68, -7.69, -7.68], ["Ir", 9.59, -5.76, -7.68], ["Ir", 11.52, -3.84, -7.68], ["Ir", 13.43, -1.92, -7.67], ["Ir", 15.34, -0.01, -7.67], ["Ir", 5.77, -11.52, -5.74], ["Ir", 7.67, -9.6, -5.76], ["Ir", 9.59, -7.68, -5.76], ["Ir", 11.5, -5.76, -5.74], ["Ir", 13.43, -3.84, -5.76], ["Ir", 15.35, -1.9, -5.73], ["Ir", 7.68, -11.51, -3.84], ["Ir", 9.6, -9.6, -3.84], ["Ir", 11.52, -7.68, -3.83], ["Ir", 13.43, -5.76, -3.84], ["Ir", 15.35, -3.84, -3.84], ["Ir", 7.66, -13.41, -1.92], ["Ir", 9.59, -11.52, -1.92], ["Ir", 11.51, -9.59, -1.91], ["Ir", 13.43, -7.68, -1.92], ["Ir", 15.35, -5.76, -1.92], ["Ir", 17.27, -3.84, -1.92], ["Ir", 7.67, -15.34, 0.01], ["Ir", 9.59, -13.43, 0.0], ["Ir", 11.51, -11.52, 0.0], ["Ir", 13.43, -9.6, 0.0], ["Ir", 15.35, -7.68, 0.0], ["Ir", 17.27, -5.76, 0.0], ["Ir", 13.44, -11.52, 1.92], ["Ir", 15.33, -9.59, 1.91], ["Ir", 17.27, -7.68, 1.92], ["Ir", 3.83, -7.68, -7.66], ["Ir", 5.77, -5.76, -7.69], ["Ir", 7.68, -3.83, -7.66], ["Ir", 5.75, -7.68, -5.76], ["Ir", 7.67, -5.74, -5.74], ["Ir", 9.6, -3.84, -5.76], ["Ir", 11.51, -1.92, -5.75], ["Ir", 13.44, 0.0, -5.74], ["Ir", 5.77, -9.61, -3.84], ["Ir", 7.68, -7.68, -3.84], ["Ir", 9.59, -5.76, -3.84], ["Ir", 11.5, -3.86, -3.84], ["Ir", 13.44, -1.92, -3.84], ["Ir", 5.75, -11.51, -1.92], ["Ir", 7.68, -9.6, -1.92], ["Ir", 9.6, -7.68, -1.92], ["Ir", 11.52, -5.76, -1.92], ["Ir", 13.44, -3.84, -1.92], ["Ir", 15.34, -1.9, -1.93], ["Ir", 7.67, -11.51, 0.01], ["Ir", 9.6, -9.6, 0.0], ["Ir", 11.51, -7.68, 0.0], ["Ir", 13.44, -5.76, 0.0], ["Ir", 15.35, -3.86, 0.01], ["Ir", 7.68, -13.44, 1.93], ["Ir", 9.59, -11.52, 1.93], ["Ir", 11.51, -9.59, 1.92], ["Ir", 13.43, -7.67, 1.93], ["Ir", 15.35, -5.76, 1.92], ["Ir", 17.27, -3.84, 1.92], ["Ir", 13.44, -9.59, 3.84], ["Ir", 15.37, -7.68, 3.82], ["Ir", 17.26, -5.76, 3.82], ["Ir", 3.83, -5.77, -5.76], ["Ir", 5.75, -3.84, -5.75], ["Ir", 7.69, -1.93, -5.79], ["Ir", 3.83, -7.66, -3.84], ["Ir", 5.76, -5.76, -3.84], ["Ir", 7.67, -3.84, -3.83], ["Ir", 9.59, -1.92, -3.84], ["Ir", 11.51, 0.0, -3.83], ["Ir", 13.44, 1.91, -3.83], ["Ir", 5.76, -7.68, -1.92], ["Ir", 7.69, -5.78, -1.92], ["Ir", 9.59, -3.84, -1.91], ["Ir", 11.52, -1.96, -1.93], ["Ir", 13.42, -0.02, -1.93], ["Ir", 5.76, -9.59, -0.01], ["Ir", 7.68, -7.68, 0.0], ["Ir", 9.6, -5.75, 0.0], ["Ir", 11.51, -3.84, 0.0], ["Ir", 13.43, -1.92, 0.0], ["Ir", 15.34, 0.0, 0.01], ["Ir", 5.76, -11.49, 1.91], ["Ir", 7.68, -9.59, 1.92], ["Ir", 9.6, -7.68, 1.92], ["Ir", 11.52, -5.76, 1.92], ["Ir", 13.43, -3.84, 1.92], ["Ir", 15.36, -1.94, 1.92], ["Ir", 7.68, -11.51, 3.84], ["Ir", 9.6, -9.59, 3.85], ["Ir", 11.51, -7.68, 3.84], ["Ir", 13.43, -5.76, 3.85], ["Ir", 15.35, -3.84, 3.84], ["Ir", 13.43, -7.68, 5.77], ["Ir", 15.34, -5.74, 5.77], ["Ir", 17.26, -3.84, 5.74], ["Ir", 15.35, 1.9, -5.74], ["Ir", 3.83, -3.84, -3.83], ["Ir", 5.77, -1.9, -3.82], ["Ir", 7.68, 0.01, -3.84], ["Ir", 3.83, -5.77, -1.94], ["Ir", 5.75, -3.83, -1.91], ["Ir", 7.69, -1.92, -1.93], ["Ir", 9.58, 0.01, -1.91], ["Ir", 11.52, 1.91, -1.92], ["Ir", 13.41, 3.84, -1.93], ["Ir", 3.84, -7.67, -0.01], ["Ir", 5.77, -5.75, 0.01], ["Ir", 7.68, -3.85, 0.0], ["Ir", 9.58, -1.92, 0.0], ["Ir", 11.49, 0.01, 0.03], ["Ir", 13.41, 1.9, 0.01], ["Ir", 5.76, -7.68, 1.92], ["Ir", 7.69, -5.77, 1.92], ["Ir", 9.6, -3.84, 1.92], ["Ir", 11.51, -1.93, 1.92], ["Ir", 13.4, -0.01, 1.91], ["Ir", 5.76, -9.6, 3.84], ["Ir", 7.66, -7.67, 3.82], ["Ir", 9.6, -5.76, 3.84], ["Ir", 11.51, -3.82, 3.83], ["Ir", 13.43, -1.92, 3.84], ["Ir", 15.35, 0.0, 3.84], ["Ir", 5.76, -11.51, 5.77], ["Ir", 7.68, -9.61, 5.77], ["Ir", 9.61, -7.68, 5.77], ["Ir", 11.52, -5.77, 5.78], ["Ir", 13.43, -3.84, 5.76], ["Ir", 15.35, -1.92, 5.75], ["Ir", 13.43, -5.78, 7.68], ["Ir", 15.38, -3.81, 7.67], ["Ir", 1.93, -3.84, -1.93], ["Ir", 5.74, -0.01, -1.91], ["Ir", 3.83, -3.82, -0.01], ["Ir", 5.7, -1.91, 0.0], ["Ir", 7.67, 0.01, 0.0], ["Ir", 9.59, 1.92, 0.0], ["Ir", 11.53, 3.82, 0.01], ["Ir", 3.83, -5.77, 1.93], ["Ir", 5.75, -3.83, 1.92], ["Ir", 7.67, -1.95, 1.94], ["Ir", 9.59, 0.01, 1.92], ["Ir", 3.84, -7.67, 3.84], ["Ir", 5.76, -5.76, 3.84], ["Ir", 7.68, -3.84, 3.84], ["Ir", 9.59, -1.92, 3.85], ["Ir", 11.51, 0.01, 3.83], ["Ir", 5.77, -7.68, 5.76], ["Ir", 7.68, -5.74, 5.74], ["Ir", 9.6, -3.85, 5.76], ["Ir", 11.52, -1.94, 5.77], ["Ir", 5.79, -9.61, 7.69], ["Ir", 7.68, -7.68, 7.69], ["Ir", 9.61, -5.77, 7.68], ["Ir", 1.97, -1.89, 0.01], ["Ir", 5.77, 1.92, 0.0], ["Ir", 1.93, -3.83, 1.91], ["Ir", 5.73, -0.01, 1.91], ["Ir", 3.83, -3.83, 3.83], ["Ir", 3.84, -5.78, 5.77], ["Ir", 3.84, -7.66, 7.68], ["Ir", 0.01, -0.01, 0.0]]}, "run_times": ["relaxations with the learned potential PET-MAD, and not DFT, 4 runs (208 atoms): 30 to 38 s each on 4 vCPUs (AMD EPYC).", "PBEsol relaxation, in VASP, 4 runs (208 atoms): 1,807 to 3,438 s each on 32 vCPUs (AMD EPYC).", "r²SCAN single point with optical matrix elements, in VASP, 6 runs (208 atoms): 3,081 to 7,886 s each on 32 vCPUs (AMD EPYC, Intel Xeon).", "PBEsol single point with optical matrix elements, in VASP, 6 runs (208 atoms): 2,370 to 7,475 s each on 32 vCPUs (AMD EPYC, Intel Xeon).", "LDA single point with optical matrix elements, in VASP, 6 runs (208 atoms): 1,721 to 4,822 s each on 32 vCPUs (AMD EPYC, Intel Xeon)."]}